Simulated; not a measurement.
{"formula": "Li4Au2CdGe", "space_group": "P-4m2", "property": "band gap", "method": {"name": "HSE06, without phonons or spin–orbit coupling", "program": "dft", "known_error": "In our tests HSE06 closed several narrow gaps, of up to 0.3 eV, and an optical one of 0.75 eV. A zero can also be false where the real crystal has a lower symmetry."}, "values": {"band_gap_eV": 0.0, "band_gap_with_spin_orbit_eV": null}, "structure": {"cell": {"a": 4.439, "c": 6.395}, "sites": [["Li", "1a", 0, 0, 0], ["Li", "1c", 0.5, 0.5, 0.5], ["Li", "2g", 0, 0.5, 0.2664], ["Au", "2g", 0, 0.5, 0.7271], ["Cd", "1b", 0.5, 0.5, 0], ["Ge", "1d", 0, 0, 0.5]], "relaxed_in": "r²SCAN", "starting_structure": "a calculated one from the Open Quantum Materials Database"}, "ground_state": {"method": "r²SCAN", "program": "dft", "energy_above_hull_meV_per_atom": 4, "band_gap_eV": 0.0, "band_gap_with_spin_orbit_eV": 0.0, "magnetic_order": "none"}, "notes_on_the_results": {"notes": ["HSE06 with spin–orbit coupling wasn't run, since so plain a metal would have no gap with it either."]}, "run_times": {"this_property": ["HSE06 single point with band energies (8 atoms, 108 k-points, bands at 4 k-points): 39 s on 16 vCPUs (Intel Xeon)."]}}